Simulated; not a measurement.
{"formula": "CuGa2AsSe2", "space_group": "I-4m2", "property": "point defect", "of": {"defect": "As vacancy"}, "method": {"name": "DD-RSH-CAM supercell at one k-point, with the atoms held where r²SCAN left them after a search in PBEsol, and corrected for its size", "program": "VASP 6.6.1, with our DFT code for the band gap and the permittivities, and pydefect 0.10.1 for the correction", "known_error": "Seven anion vacancies' levels were 0.2 eV from measured ones on average."}, "notes": ["Those differ slightly, which adds to the error of any difference between the runs, and can by itself fail a check.", "Charges from +3 to −3 were calculated, in a supercell of 54 atoms whose images lie 11.9 Å apart. There, at one mean-value k-point, away from Γ, VASP relaxed 18 defect structures with PBEsol, and then, with r²SCAN, the best at each charge that the defect held. A relaxation stops, often at its first step in the second functional, once it is predicted to gain under 4 meV more in the first or 8 meV in the second, and that gain is counted. One that runs out of steps may have up to 50 meV left. The size correction (after Kumagai and Oba) uses a static permittivity of 11.2 to 12.2 by axis, from our DFT code's perturbation theory with r²SCAN. That functional gives this crystal a direct gap of only 0.19 eV, so the permittivity is a rough one, from a coarse k-mesh that avoids the points of high symmetry.", "The remaining notes are on the crystal's structure and ground state.", "r²SCAN puts Cu's and Ag's filled d levels too high, so such a compound's gap is typically 0.6 to 1.1 eV too narrow, and can close."], "caution": "Some of these results are doubtful; see the notes after them.", "structure": {"cell": {"a": 3.963, "c": 16.921}, "sites": [["Cu", "2a", 0, 0, 0], ["Ga", "4e", 0, 0, 0.3337], ["As", "2c", 0, 0.5, 0.25], ["Se", "4f", 0, 0.5, 0.5803]], "relaxed_in": "r²SCAN", "starting_structure": "a calculated one, made by putting other elements into a structure from the Materials Project or the Crystallography Open Database and relaxing it with the learned potential PET-OMat"}, "values": {"host_band_gap_eV": 1.19, "further_charges_may_be_stable": true}, "ground_state": {"method": "r²SCAN", "program": "our DFT code", "energy_above_hull_meV_per_atom": 12, "magnetic_order": "none"}, "notes_on_the_results": {"notes": ["VASP then ran DD-RSH-CAM on four of the defect's structures and on the perfect cell, with the atoms held. Those are the states that were stable in r²SCAN or might become so, and the hybrid hasn't tested any other charge. The valence-band top is the perfect cell's highest level, moved by r²SCAN's step from its k-point to the true top, and the gap of 1.2 eV is DD-RSH-CAM's by our DFT code. DD-RSH-CAM's share of exact exchange falls from 100% at short range to 9% at long range, which is the inverse of the crystal's electronic permittivity, and is half way between at 0.4 Å. In our tests DD-RSH-CAM gives Cu₂O its measured gap, but makes those of CuCl, CuBr and CuI 0.5 to 0.8 eV too wide.", "As the Fermi level rises through the gap, the defect's charge goes from +1 to −1. (+1/−1) lies 0.65 eV above the valence-band top and 0.54 eV below the conduction-band bottom. It takes more than one electron at once (negative U), and there the charge 0 lies 0.53 eV higher by a hydrogen-like estimate.", "Counting from the valence-band top, the study from r²SCAN's energies, in HSE06's gap of 0.9 eV, has (0/−1) shallow, about 0.051 eV from the valence-band top by a hydrogen-like model. Not all of that study's levels are settled.", "At a charge of +1, its 4 nearest Ga (at first 2.44 Å away) move by up to 0.5 Å outwards and 0.4 Å inwards. At a charge of −1, its 4 nearest Ga (at first 2.44 Å away) move about 0.4 Å inwards.", "In DD-RSH-CAM some of the charge is in a band at a charge of 0, so that state is left out.", "The study in r²SCAN has these doubts, which the hybrid hasn't tested. With the Fermi level at the valence-band top, Se on As's site and a distant vacancy of Se together cost 0.8 eV less, so there this vacancy may turn into such a pair.", "A charge of 0 came out stable in r²SCAN, and here its energy is only an estimate, so the level that skips it may be false."]}, "run_times": {"this_property": ["Our DFT code, r²SCAN DFPT permittivity and Born charges with their ground state (6 atoms, 400 k-points, 3,200-point k-mesh for the density and further k-points of its own for the field's response): 57 s on 16 vCPUs (AMD EPYC).", "Our DFT code, RPA@r²SCAN dielectric matrix at one q-point with its ground state (6 atoms, 9 k-points, 1,193 empty bands, 150 eV screening cutoff): 34 s on 16 vCPUs (AMD EPYC).", "Our DFT code, DD-RSH-CAM single point (6 atoms, 147 k-points): 61 s on 16 vCPUs (AMD EPYC).", "Our DFT code, DD-RSH-CAM's screened stand-in single point with band energies (6 atoms, 147 k-points, bands at 1 k-point): 39 s on 16 vCPUs (AMD EPYC).", "Our DFT code, r²SCAN single point (6 atoms, 64 k-points): 6 s on 4 vCPUs (AMD EPYC).", "Our DFT code, HSE06 single point with band energies, 2 runs (6 atoms, 147 k-points): 45 s (bands at 1 k-point) and 72 s (bands at 3 k-points) on 16 vCPUs (AMD EPYC).", "Our DFT code, HSE06 single point (6 atoms, 147 k-points): 40 s on 16 vCPUs (AMD EPYC).", "Our DFT code, r²SCAN single point with band energies (6 atoms, 144 k-points, bands at 4 k-points): 8 s on 4 vCPUs (AMD EPYC).", "Our DFT code, r²SCAN DFPT permittivity and Born charges with their ground state (6 atoms, 64 k-points): 4.4 min on 4 vCPUs (AMD EPYC).", "Our DFT code, r²SCAN DFPT Γ-point phonons with their ground state (6 atoms, 64 k-points): 14 min on 4 vCPUs (AMD EPYC).", "pydefect, finite-size charge corrections, 22 runs: 2 to 3 s each on 4 vCPUs, summing to 49 s.", "Its runs, timed or not, include those on the perfect crystal, and the semilocal search for the defect's structures."]}}